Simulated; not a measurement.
{"formula": "Rb2K3TeO6", "space_group": "C2/m", "property": "band gap", "method": {"name": "HSE06, without phonons or spin–orbit coupling", "program": "dft", "known_error": "We have no test on such magnets, and in our tests on 44 magnetic insulators of 3d metals HSE06 missed the measured gap by 0.7 eV on average."}, "notes": ["The least direct gap is taken within one spin.", "HSE06's band edges were sought on its k-mesh, at points where the ground state's bands lie at or near their edges, and where its own levels pointed to a narrower gap. So a place that symmetry doesn't fix is usually taken from those bands, and is only rough.", "HSE06 with spin–orbit coupling isn't set up here for magnets.", "Spin–orbit coupling, which is left out, may change this gap.", "Coordinates of k are in the reciprocal axes of the conventional cell.", "The remaining notes are on the crystal's structure and ground state.", "Without a U, r²SCAN can turn an insulating oxide or halide with moments into a metal.", "r²SCAN can give a metal moments that are too large, or that the real one lacks, and can choose the wrong order."], "caution": "The crystal's structure or ground state is in some doubt; see the notes after the results.", "values": {"band_gap_eV": 0.68, "gap_type": "indirect", "valence_top_at": "near k = (0.5, 0, −0.6)", "conduction_bottom_at": "Γ", "least_direct_gap_eV": 0.72, "least_direct_gap_at": "Γ", "band_gap_with_spin_orbit_eV": null, "sizes_of_the_largest_moments_within_atomic_spheres_μB": {"O": 0.23}}, "structure": {"cell": {"a": 6.746, "b": 11.491, "c": 6.295, "beta": 112.39}, "sites": [["Rb", "4g", 0, 0.1665, 0], ["K", "2c", 0, 0, 0.5], ["K", "4h", 0, 0.3374, 0.5], ["Te", "2b", 0, 0.5, 0], ["O", "4i", 0.3282, 0, 0.187], ["O", "8j", 0.1842, 0.3803, 0.1994]], "relaxed_in": "r²SCAN", "starting_structure": "a calculated one from the Alexandria database"}, "ground_state": {"method": "r²SCAN", "program": "dft", "energy_above_hull_meV_per_atom": 81, "band_gap_eV": 0.0, "band_gap_with_spin_orbit_eV": 0.0, "magnetic_order": "ferromagnetic", "kind_of_order_is_decided_in_this_method": false}, "notes_on_the_results": {"notes": ["Both edges belong to the minority spin.", "The structure was relaxed as a metal's, since r²SCAN leaves it no gap.", "The remaining notes are on the crystal's structure and ground state.", "The magnetic order is undecided, since the lowest states are too close to rank with confidence.", "The ground state's Fermi level lies about 0.1 eV below a gap of about 2.5 eV, with 1 hole between them for every 12 atoms."]}, "run_times": {"this_property": ["HSE06 single point with band energies, 2 runs (12 atoms, 80 k-points, spin-polarised): 66 s (bands at 11 k-points) and 81 s (bands at 5 k-points) on 16 vCPUs (Intel Xeon)."]}}